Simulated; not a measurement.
{"formula": "Na3VB6O13", "space_group": "P2_12_12_1", "property": "the band gap in LAK, TASK, mTASK or HLE17, semilocal stand-ins for a hybrid", "method": {"name": "a meta-GGA made for gaps, starting from the crystal as relaxed in r²SCAN", "program": "VASP 6.6.1", "settings": {"functional": "TASK"}, "run_in": "TASK", "in_general": "Each meta-GGA is self-consistent on the ground state's structure and magnetic order, without spin–orbit coupling. Against measured gaps, our mean signed errors for s–p semiconductors and for insulators over 4.5 eV were: TASK +0.1 and −0.5 eV, mTASK +0.4 and +0.5, LAK −0.2 and −2.4, HLE17 −0.3 and −1.7, and r²SCAN −0.6 and −2.5. All were low for oxides with empty d shells, and TASK averaged −0.7 in oxides and fluorides. VASP gives the levels, and our own scripts find the band edges. Any check in GPAW calls Libxc through a wrapper of our own for LAK and HLE17, and makes some of its PAW files afresh."}, "structure": {"cell": {"a": 7.657, "b": 10.181, "c": 12.463}, "sites": [["Na", "4a", 0.1306, 0.0046, 0.0196], ["Na", "4a", 0.2326, 0.291, 0.2638], ["Na", "4a", 0.243, 0.7261, 0.2621], ["V", "4a", 0.0502, 0.989, 0.7466], ["B", "4a", 0.0327, 0.6299, 0.0778], ["B", "4a", 0.033, 0.3707, 0.0767], ["B", "4a", 0.094, 0.0014, 0.2741], ["B", "4a", 0.1972, 0.2739, 0.5056], ["B", "4a", 0.1997, 0.7261, 0.5047], ["B", "4a", 0.2258, 0.5015, 0.9424], ["O", "4a", 0.0259, 0.8439, 0.8027], ["O", "4a", 0.0293, 0.1174, 0.3111], ["O", "4a", 0.0436, 0.0992, 0.8432], ["O", "4a", 0.0353, 0.8846, 0.3138], ["O", "4a", 0.1066, 0.8395, 0.497], ["O", "4a", 0.1117, 0.5003, 0.0414], ["O", "4a", 0.1138, 0.1574, 0.4916], ["O", "4a", 0.122, 0.5169, 0.8442], ["O", "4a", 0.1561, 0.3856, 0.4484], ["O", "4a", 0.1663, 0.7285, 0.0761], ["O", "4a", 0.1696, 0.2737, 0.0794], ["O", "4a", 0.1746, 0.6207, 0.4372], ["O", "4a", 0.2243, 0.0013, 0.1978]], "relaxed_in": "r²SCAN", "starting_structure": "a measured one from the Crystallography Open Database"}, "values": {"band_gap_in_TASK_in_eV": 4.27, "excess_of_the_least_direct_gap_over_the_band_gap_in_TASK_in_eV": 0}, "notes_on_the_results": {"notes": ["Band gap in TASK, by VASP, on the structure that r²SCAN gave: 4.27 eV, direct, at Γ.", "Band gap in r²SCAN itself, by our DFT code in the ground state: 3.85 eV, direct, at Γ."]}, "run_times": {"this_calculation": ["VASP, TASK ground state and band-edge search (92 atoms, 12 k-points): 1.7 h on 16 vCPUs (Intel Xeon)."]}}